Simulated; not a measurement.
{"property": "core-level binding energies and their shifts (XPS)", "surface": "Ru(0001), with a quarter layer of O in hcp hollows (2×2)", "species": "AsH3 (arsine), adsorbed whole. Its As is bonded to 1 Ru of the surface.", "structure_from": "r²SCAN+rVV10 in our DFT code relaxed it, after a search with a learned potential. It's the lowest structure found in which the adsorbate stays whole, but the search also met a lower product of a reaction. In that functional it lies at -1.64 eV from the clean slab and the free adsorbate.", "series": ["Core levels after adsorption of the hydrides of Ge, As, Se and Br on Ru(0001), with a quarter layer of O in hcp hollows (2×2), changing the element", "Core levels after adsorption of the hydrides of group 15 on Ru(0001), with a quarter layer of O in hcp hollows (2×2), changing the element", "Core levels after adsorption of the compounds MH3 on Ru(0001), with a quarter layer of O in hcp hollows (2×2), changing the central atom M", "Core levels after adsorption of AsH3 on metals with adsorbed O, changing the metal, with its usual cover of O", "Core levels after adsorption of AsH3 on the metals, nitrides and oxides that meet in selective deposition, changing the surface", "Core levels after adsorption of AsH3 on Ru(0001), changing how the surface is ended"], "slab": "The slab was cut from the bulk crystal, with 4 atomic layers. The lowest 2 are held at the bulk's places. Here its cell has 64 Ru, 4 O, As and 3 H in all, on 1.01 nm², which makes 0.99 of the added species per nm².", "definition": "A binding energy is the energy that takes one electron out of that atom's core shell, with the other electrons relaxed and the nuclei held, as in the main line of an X-ray photoelectron spectrum (XPS). It counts from the Fermi level. For a shift from a gas, the clean face's work function is added. A shift is this line less the other, so that a positive one is a higher binding energy. Its initial-state part is the change in the depth of the shell's Kohn–Sham level without a hole, and its final-state part is the rest, which is negative where the hole is better screened. Satellites, multiplets and vibrations are left out.", "method": "Plane-wave PAW DFT in VASP 6.6.1, in r²SCAN, RPBE and PBEsol, all on that one structure, with a cutoff of 450 eV, real-space projectors, Gaussian smearing of 0.15 eV, a shifted 3×3 mesh, and the Coulomb kernel cut off across the vacuum. The PAW files are Ru, O, As_GW and H. Each energy is the difference of two self-consistent total energies, with and without the hole (ΔSCF). The hole is spherical and has no spin, and the rest of the core is frozen. The runs have no spin. The electron goes to the Fermi level. Our own classical correction, for a charge and its mirror image with the calculated dipole, takes out the repulsion of the hole's periodic images. Charges are Bader's, from critic2, and count the hole's own. They're only a rough guide to a shift, since a hole makes its atom's basin swell, and the border between two atoms of one element moves easily. So a species' gain of Bader electrons overstates what the hole draws from the slab, most of all where its atom is bonded to the surface. A bond here is a distance within about 0.4 Å of the sum of two covalent radii.", "scale": "The calculation gives only differences, so each functional is made to match one measured line of each element, which no shift depends on: As 3d5/2 at 41.7 eV from the Fermi level in arsenic (as given by the X-Ray Data Booklet); Ru 3d5/2 at 280 eV from the Fermi level in ruthenium (as given by the X-Ray Data Booklet).", "known_errors": "Our lab check was on faces of metals, clean and with atoms or small molecules. r²SCAN missed 19 measured shifts of the substrate's own top atoms by 0.07 eV on average, or 20% of their mean size (RPBE by 0.06 eV and PBEsol by 0.06 eV), and by 0.1 at most, and had the right sign in 15 of the 15 of 0.2 eV or more. It missed 34 binding energies by 0.20 eV on average, or 0.05% (RPBE by 0.26 eV and PBEsol by 0.27 eV), and by 0.7 at most. In a change of those from one species or surface to another it missed by 0.29 eV, or 23% of the changes' mean size. That met our own marks. It had no case like this one, with such a species on this sort of substrate, so these values' errors may be larger. The scale of As is set in a metallic crystal, and carries over to other materials less well. On such scales r²SCAN's binding energies of gases were off from measurements by -0.1 to +0.1 eV for Sn, -1.2 to -0.3 eV for Ti, -1.1 to -0.3 eV for Cr, +0.3 to +0.4 eV for Fe and +0.2 to +0.9 eV for Co (at most 0.3%), and no other element was tested. A distance between such a line and another element's has that error too, and shifts between like compounds should be surer. On the molecules by which we chose the PAW files, r²SCAN's shifts differed on average from those of all-electron PySCF, whose whole core relaxes, by 0.07 eV for As (3%; 3 molecules; 0.03 eV in the final-state part alone) and 0.34 eV for Ru (5%; 3 molecules; 0.07 eV in the final-state part alone). In tests on Al, Cu or Ru, a line moved by 0.02 eV on average and 0.07 at most with the holes twice as far apart, at the same coverage (6 holes, in PBEsol); by 0.01 eV on average and 0.02 at most with a finer k-mesh (6 holes, in PBEsol); by 0.04 eV on average and 0.14 at most with a cutoff of 600 eV and exact projectors (6 holes, in r²SCAN). At the top of a tall species the holes' distance moved one by 0.11 eV. No thicker slab of a metal was tested. No shift of a surface species from a free molecule was checked against measurements, and such a one also has the error of the face's vacuum level. The lines are for this coverage, and include the field of the species in the other cells. In three PBEsol tests outside metals, a quarter of the coverage moved a line by 0.14 to 0.37 eV, or 14 to 27% of the species' change to the vacuum level. A line also depends on its structure: bonds 0.02 Å shorter moved one molecule's Hf 4f by 0.22 eV.", "substrate": {"about": "Its own lines are of a hole in a supercell of 96 atoms of the bulk crystal, at the slab's calculated lattice. The scales' crystals have lattices of their own, so even a pure metal's line can differ a little from the one that sets its scale.", "binding_energy_eV": {"Ru 3d5/2": {"r²SCAN": 279.99, "RPBE": 280.0, "PBEsol": 279.99}}, "clean_face's_work_function_eV": {"r²SCAN": 5.21, "RPBE": 5.02, "PBEsol": 5.3}, "work_function_with_the_species_in_r²SCAN_eV": 4.61}, "lines": [{"line": "As 3d5/2", "atom": "As1", "which_is": "As in AsH3, bonded to 3 H, and to Ru of the surface", "atoms_like_it_with_itself": 1, "bond_lengths_ang": {"H": [1.51, 1.51, 1.51], "surface Ru": [2.44]}, "height_over_the_clean_face's_outermost_heavy_atom_ang": 1.3, "binding_energy_eV": {"r²SCAN": 42.36, "RPBE": 42.37, "PBEsol": 42.28}, "shifts": [{"from": "free AsH3's As bonded to 3 H", "eV": {"r²SCAN": -1.38, "RPBE": -1.53, "PBEsol": -1.32}, "initial-state_part_in_r²SCAN_eV": 1.76, "final-state_part_in_r²SCAN_eV": -3.14}], "in_r²SCAN": {"bader_charge_without_and_with_the_hole_e": [0.79, 0.47], "species'_gain_of_bader_electrons_with_the_hole": 0.7, "correction_for_the_hole's_images_already_included_eV": -0.03}}, {"line": "Ru 3d5/2", "atom": "Ru2", "which_is": "surface Ru bonded to 9 Ru, and to As of the species", "atoms_like_it_with_itself": 1, "bond_lengths_ang": {"Ru": "2.59 to 2.71", "species As": [2.44]}, "height_over_the_clean_face's_outermost_heavy_atom_ang": -1.2, "binding_energy_eV": {"r²SCAN": 279.64, "RPBE": 279.66, "PBEsol": 279.66}, "shifts": [{"from": "the substrate's own line", "eV": {"r²SCAN": -0.36, "RPBE": -0.34, "PBEsol": -0.33}, "initial-state_part_in_r²SCAN_eV": -0.4, "final-state_part_in_r²SCAN_eV": 0.04}], "in_r²SCAN": {"bader_charge_without_and_with_the_hole_e": [-0.06, -0.35], "correction_for_the_hole's_images_already_included_eV": 0.0}}], "agreement_of_the_functionals": {"shifts_whose_sign_they_agree_on": 2, "shifts_whose_sign_they_disagree_on": 0, "their_mean_span": "0.12 eV, or 14% of the shifts' mean size"}, "clean_face's_top_atoms'_binding_energies_in_r²SCAN_eV": ["Ru bonded to O and 9 Ru, 1.1 Å deep: 280.10", "Ru bonded to 9 Ru, 1.2 Å deep: 279.49", "Ru bonded to 12 Ru, 3.2 Å deep: 280.20"], "structure": {"about": "In Å, with z along the outward normal. The atoms with lines are numbered, and the rest of the species and the slab's nearest atoms follow.", "cell_ang": [[10.788, 0.0, 0.0], [-5.394, 9.343, 0.0], [0.0, 0.0, 20.0]], "atoms": ["As1 0.00 0.00 0.00", "Ru2 0.00 0.00 -2.44", "H -1.15 -0.66 0.72", "H 1.14 -0.67 0.72", "H 0.00 1.32 0.72", "Ru 0.00 -1.59 -4.49", "Ru -1.38 0.80 -4.49", "Ru 1.38 0.79 -4.49", "O -2.70 -1.57 -1.25", "O 2.71 -1.56 -1.26", "O 0.01 3.13 -1.26", "Ru -1.27 -2.39 -2.39", "Ru -2.71 0.09 -2.39", "Ru 1.28 -2.38 -2.39", "Ru -1.43 2.30 -2.39", "Ru 2.71 0.09 -2.39", "Ru 1.43 2.30 -2.39"]}, "run_times": ["the ground state of a slab in VASP, in PBEsol and then RPBE and then r²SCAN (72 atoms): 1,340 s on 16 vCPUs (AMD EPYC).", "a core hole of a slab in VASP, in PBEsol and then RPBE and then r²SCAN, 2 runs (72 atoms): 1,512 to 1,911 s each on 16 vCPUs (AMD EPYC, Intel Xeon)."]}